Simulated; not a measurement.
{"formula": "Cs4SrCa3Br12", "space_group": "Im-3m", "property": "Bader charges", "method": {"name": "r²SCAN+rVV10, with Bader's analysis of the density", "program": "our DFT code", "known_error": "In our tests on over 100 crystals, our DFT code's and VASP's mean charges of an element differed by 0.01 e in the median, and by about 0.3 e at most, in perchlorates, where our DFT code's match a calculation with all the electrons."}, "notes": ["A Bader charge is not an oxidation state: in a salt it's usually smaller, and in an alloy it also counts how the atoms share the space.", "Our own script averages the atoms' charges, and gives any maximum of the density on a bond between two like atoms of a non-metal or metalloid to those atoms.", "The remaining notes are on the crystal's structure and ground state.", "The gap of a halide in r²SCAN+rVV10 is typically 25 to 35% too narrow, by our tests."], "values": {"mean_charges_e": {"Cs": 0.88, "Sr": 1.56, "Ca": 1.55, "Br": -0.81}, "mean_basin_volumes_Å3": {"Cs": 42.7, "Sr": 18.0, "Ca": 13.2, "Br": 43.1}}, "structure": {"cell": {"a": 11.441}, "sites": [["Cs", "8c", 0.25, 0.25, 0.25], ["Sr", "2a", 0, 0, 0], ["Ca", "6b", 0, 0.5, 0.5], ["Br", "12d", 0.25, 0, 0.5], ["Br", "12e", 0.2559, 0, 0]], "relaxed_in": "r²SCAN+rVV10", "starting_structure": "a calculated one from the Alexandria database"}, "ground_state": {"method": "r²SCAN+rVV10", "program": "our DFT code", "energy_above_hull_meV_per_atom": 15, "magnetic_order": "none"}, "run_times": {"this_property": ["Our DFT code, r²SCAN+rVV10 single point with Bader charges (20 atoms, 4×4×4 k-mesh): 50 s on 4 vCPUs (Intel Xeon)."]}}